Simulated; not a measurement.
{"formula": "K3PdF6", "space_group": "P2_1/c", "property": "magnetic ordering temperature, exchange couplings and magnons", "method": {"name": "r²SCAN fit to collinear orders' energies, with a classical Monte Carlo", "program": "The DFT code and UppASD 6.0.2", "known_error": "On insulators in our tests, it came within a quarter of the measured ordering temperature for 8 of 17, and was mostly too high."}, "notes": ["These values belong to the calculated collinear order, which may well not be the real one, and another order would have others.", "The couplings are from the energies of collinear orders, with the relaxed crystal held. 17 runs were made, in cells of up to 40 atoms. The k-meshes have 16 to 36 points.", "The model leaves out anisotropy, which can hold a collinear order against a small gain.", "The Curie–Weiss temperature is much rougher than an ordering temperature, and can have the wrong sign where couplings compete.", "A coupling's neighbours are the number of such pairs that an atom of its first site has, on average.", "With the same couplings, quantum spins S would have mean-field and Curie–Weiss temperatures (S + 1)/S times as large as these classical ones.", "The remaining notes are on the crystal's structure and ground state.", "r²SCAN can choose the wrong magnetic order, or give one to a crystal that really has none."], "caution": "Some of these results are doubtful; see the notes after them.", "values": {"curie_temperature_K": null, "mean_field_temperature_K": null, "curie_weiss_temperature_K": -0.83, "model_keeps_the_order": false, "magnon_bandwidth_meV": null, "mean_spins_with_what_they_induce_μB": {"Pd": 1.0}, "chief_couplings": [{"pair": "Pd–Pd", "distance_Å": 6.11, "neighbours": 2, "J_meV": 0.0}, {"pair": "Pd–Pd", "distance_Å": 6.18, "neighbours": 4, "J_meV": 0.0}, {"pair": "Pd–Pd", "distance_Å": 6.21, "neighbours": 4, "J_meV": 0.0}, {"pair": "Pd–Pd", "distance_Å": 6.5, "neighbours": 2, "J_meV": -0.01}, {"pair": "Pd–Pd", "distance_Å": 8.61, "neighbours": 2, "J_meV": 0.0}, {"pair": "Pd–Pd", "distance_Å": 8.92, "neighbours": 2, "J_meV": -0.11}]}, "structure": {"cell": {"a": 6.11, "b": 6.499, "c": 10.524, "beta": 125.08}, "sites": [["K", "2a", 0, 0, 0], ["K", "4e", 0.2257, 0.0601, 0.7478], ["Pd", "2d", 0.5, 0, 0.5], ["F", "4e", 0.1997, 0.1716, 0.461], ["F", "4e", 0.2476, 0.7275, 0.4271], ["F", "4e", 0.3901, 0.0483, 0.2869]], "relaxed_in": "r²SCAN", "starting_structure": "a calculated one from the Alexandria database"}, "ground_state": {"method": "r²SCAN", "program": "dft", "energy_above_hull_meV_per_atom": 8, "magnetic_order": "ferromagnetic", "kind_of_order_is_decided_in_this_method": false}, "notes_on_the_results": {"notes": ["They are fitted to E = −Σ J e·e over pairs of unit vectors, so a positive J favours parallel spins. There are 6 couplings, out to 8.9 Å, which take in those of longer bonds. The fit has no separate term for one bond within that reach, at 8.92 Å, so its coupling is either missing or taken in by others. The fit misses the energies by 0.00 meV per spin, where those energies span 0.26 meV per spin. One of the orders lies 0.23 meV per spin below the calculated order.", "All of one atom's couplings add up to: Pd −0.21 meV.", "Cooled in UppASD, the model ends in a spiral or canted state, 0.23 meV per spin below this order. In that state the Pd–Pd pairs at 6.50 Å that are parallel in this order have a mean cosine of −1.00, and the Pd–Pd pairs at 8.92 Å that are parallel in this order have a mean cosine of −1.00.", "In a classical Monte Carlo (UppASD) the cooled state orders at 0.43 K, against 0.96 K in mean field. Since that state isn't the collinear order that was calculated, neither of its temperatures is given as a value. In one direction the order has next to no stiffness, so the Monte Carlo's figure depends much on the shape of the sample that was simulated, and isn't given as a value.", "The remaining notes are on the crystal's structure and ground state.", "The magnetic order is undecided, since the lowest states are too close to rank with confidence.", "The gap depends on the order: in r²SCAN and on the same k-points, another state, with opposed spins and no net moment, has a gap that is 0.10 eV wider.", "Without a U, the gap in r²SCAN of a compound with moments on an open d shell can be several times too narrow."]}, "run_times": {"this_property": ["r²SCAN single point, 16 runs (spin-polarised): from 12 s (20 atoms, 36 k-points) to 35 s (40 atoms, 16 k-points) on 16 vCPUs (Intel Xeon), summing to 5.7 min.", "r²SCAN single point (20 atoms, 36 k-points, spin-polarised): 33 s on 4 vCPUs (Intel Xeon).", "UppASD, classical Heisenberg Monte Carlo temperature scan with the model's ground state (2 spins and 16 couplings per cell, supercells of some thousands of spins): 26 s on 16 vCPUs (AMD EPYC).", "Together these used 1.7 vCPU-hours."]}}